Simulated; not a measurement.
{"film": "amorphous In–Zn oxide (In:Zn = 2:1)", "defect": "one added F", "series": "Added F atoms in amorphous In–Zn oxide (In:Zn = 2:1), from site to site", "method": "Plane-wave PAW DFT in our DFT code, at the one k-point (¼, ¼, ¼) and at the film's own fixed lattice. r²SCAN found the structures, with the middle of a smooth cutoff at 330 eV in the searches and then at 540 eV. HSE06, DD-PBE0 and HISS are single points at those structures, at 510 eV. DD-PBE0 has 1/ε∞ = 0.246 of exact exchange, by the film's calculated ε∞, and HISS is a double range-separated hybrid. An even number of electrons was relaxed without spin, and then tested for a lower magnetic state in r²SCAN, but not in the hybrids. \"HSE06, relaxed\" is no single point, but has each structure converged again in HSE06. At each charge DFT relaxed starting structures about the site. Where a first round of those gave a form of the wanted sort, with an even number of electrons, a learned potential proposed more. The lowest form of that sort was taken, which needn't be the lowest in the cell. Where hops were searched, it then settled, step by step, into any lower minimum that it reaches with its charge kept, either over less than 0.2 eV or, if that minimum is no hop away, by a way no higher than its lowest hop. The film wasn't annealed about it. Only the ion F⁻ was searched, between the film's atoms or in the place of an O that it pushes out. The first starts lay within about 3.5 Å of the chosen O, and were followed wherever they relaxed to. A formation energy has the Fermi level at the same method's conduction edge, counts F from ½F₂ at rest, and has Kumagai and Oba's correction for a charge's images. The edges are from a 2×2×2 mesh through Γ. Electrons that spread over more than a quarter of the atoms are the band's, and give no value. Atoms' charges and spins, lengths and harmonic wavenumbers are r²SCAN's, the last with all but the defect's own atoms held. A free energy adds the ideal gases, those atoms' modes and an O₂'s spin states, less the chosen O's three modes for each O of the film that those atoms include or replace, and no other change in the film's vibrations or edges. To see whether the glass itself had relaxed, each of r²SCAN's forms was undone and relaxed, which can miss a gain. A form one hop away wasn't, and may include one. It's the end of a hop that was recorded, and others may end lower. In, Ga and Zn count as bonded to O, F or N within 2.65, 2.35 and 2.5 Å, and to Cl within 0.35 more. Two anions are bonded within 2.1 Å, or 2.3 with Cl. A metal's count of O leaves out an added O₂. Its bond to O is broken or made if it passes that length by 0.15 Å on both sides. Coordinates are in Å from the middle of the defect's anions, or from the O that has most of a lone hole, as are a form's distances to the chosen site and to other forms. The film's change leaves out any atom that is added or taken out, with its bonds.", "film's_making": "The film is modelled by 8 cubic, periodic and stoichiometric cells of 168 atoms, with no surface and no hydrogen of their own. A learned potential cooled each from a melt, at 30 K/ps from 1,900 to 700 K, at no pressure. Most compositions were cooled more slowly, but those like this one then tend to crystallise. r²SCAN relaxed the cells to zero pressure, though a cube keeps a shear stress of about 1 GPa, and aged them: it put a vacancy (neutral, and +2) or a proton at each O, or a hydride beside each metal atom, relaxed, undid that and relaxed again, and kept any form that was over 0.04 eV lower with no O–O or metal–metal bond. A wider search can still find lower ones. A sputtered or ALD film isn't made so, and its structure may differ.", "known_errors": "At 30 sites of ten such defects in three compositions, r²SCAN's search was repeated with up to twice the starts and other random shakes. Of their 55 forms, 51 kept their energy within 0.05 eV. The other four differed by 0.3 to 0.5 eV (20 to 35% of r²SCAN's mean gap), two each way, so a search can miss a lower form. In cells four times as large, relaxed again in r²SCAN at the lower cutoff and with no new search, 55 formation energies moved by 0.13 eV, and 39 levels by 0.12 (root mean squares; both about 9% of that gap). Those of charged added O, of two holes and of two trapped electrons moved by up to 0.5. At the same structures, 16 r²SCAN levels differed in VASP by 0.04 eV, and 47 formation energies by 0.08 (root mean squares; 3 and 6% of that gap).", "lab_check": "No energy or level of this defect in an amorphous film was compared with a measurement, so those and their trends with composition are unchecked. In crystals, the enthalpies of making ZnF₂ and GaF₃ from their metals' oxides and F₂, with O₂ given off, were compared with measured ones, at 298 K and with r²SCAN's harmonic modes. HSE06's were 2.5% off (0.05 eV for each F; a root mean square), within our bar of 0.2 eV, r²SCAN's and DD-PBE0's 3%, and HISS's 6%. HSE06's gap of amorphous InGaZnO₄ is 21% under measured ones, and DD-PBE0's and HISS's are 8 to 9% over.", "cell": {"atoms": "In48 Zn24 O96", "side_Å": 12.98, "film's_density_g/cm³": 6.48}, "site": "cell 5, site 156, an O that was chosen at random, apart from its cell's others", "cell's_gap_eV": {"r²SCAN": 0.92, "HSE06": 1.98, "DD-PBE0": 2.63, "HISS": 2.87, "HSE06, relaxed": 2.05}, "calculated_static_permittivity_in_the_correction": 14.2, "charges": [{"charge": "−1", "starting_structures": "45", "it_is": "a fluoride ion", "its_anions": [{"atom": "F", "its_metals_(and_how_many_O_each_has)": "Zn at 2.07 Å (4 O), Zn at 2.08 Å (4 O), Zn at 2.24 Å (4 O)", "Bader_charge_e": -0.81}], "from_the_chosen_site_Å": 4.96, "film's_change": {"furthest_move": "O by 2.10 Å", "move_over_0.5_Å": "2 O, 1 Zn and 1 In", "bonds_broken": "4 In–O and 1 Zn–O", "bonds_made": "5 In–O and 1 Zn–O"}, "atoms_within_3.5_Å_xyz": "F 0.00 0.00 0.00; Zn -1.33 -1.11 -1.13; Zn -0.40 1.26 1.61; Zn 1.15 1.74 -0.82; O 2.55 0.37 -0.72; O -0.91 -0.51 2.52; O 0.04 -1.04 -2.69; O -2.88 -0.43 -0.12; O 1.25 2.45 1.05; O -1.60 2.51 0.55; O -0.21 1.99 -2.29; In 2.75 -1.01 0.91; O 1.96 -2.36 -0.50; In 2.07 -1.06 -2.24; O -0.80 -3.03 -1.05; In 0.46 -3.27 0.69", "its_own_atoms'_wavenumbers_cm⁻¹": [309, 283, 162], "formation_energy_eV": {"r²SCAN": -2.79, "HSE06": -2.58, "DD-PBE0": -2.89, "HISS": -3.16, "HSE06, relaxed": -2.61}, "of_which_the_images'_correction_in_r²SCAN_eV": 0.06, "to_add_for_a_free_energy_eV": {"against": "1 bar of F₂", "100 °C": 0.31}}], "notes": ["At charge −1, this is the form into which it settled while its hops were searched, 0.05 eV under the first search's lowest in r²SCAN."], "note_on_the_runs": "A run of rough relaxations has up to four, with the time of all and the steps of the longest.", "run_times": ["rough r²SCAN relaxations of a search, in our DFT code, 15 runs (168 to 169 atoms): 60 to 1,806 s each on 4 vCPUs (AMD EPYC, AMD EPYC 9755, Intel Xeon).", "relaxations with a learned potential, and not DFT (169 atoms): 10 s on one shared H100.", "r²SCAN relaxation and single point, in our DFT code, 4 runs (168 to 169 atoms): 169 to 439 s each on 8 vCPUs (AMD EPYC, AMD EPYC 9755).", "single points in HSE06, DD-PBE0, HISS, with the search for lower states, in our DFT code, 2 runs (169 atoms): 42 to 45 s each on one H100.", "HSE06 relaxation and single point, in our DFT code, 2 runs (169 atoms): 26 to 27 s each on one H100.", "r²SCAN force constants by finite differences, in our DFT code, 3 runs (168 to 169 atoms): 163 to 303 s each on 8 vCPUs (AMD EPYC, AMD EPYC 9755).", "the molecule F₂ in each method, with its modes, in our DFT code (2 atoms): 208 s on 8 vCPUs (AMD EPYC 9755).", "single points in HSE06, DD-PBE0, HISS, with the search for lower states, in our DFT code (168 atoms): 37 s on one H200.", "HSE06 relaxation and single point, in our DFT code (168 atoms): 25 s on one H200.", "single points in r²SCAN, HSE06, DD-PBE0, HISS, with the search for lower states, in our DFT code (168 atoms): 121 s on one H200.", "single points in HSE06, with the search for lower states, in our DFT code (168 atoms): 36 s on one H200."]}